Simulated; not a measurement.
{"formula": "Cu7Ag", "space_group": "P4/mmm", "property": "surface energy and work function", "of": {"face": "(1 0 1)", "termination": "half a plane of Cu, with Cu at 0.37 Å, Cu at 0.62 Å, Cu at 0.99 Å and Ag at 1.30 Å beneath it as cut"}, "method": {"name": "r²SCAN on a slab", "program": "dft", "known_error": "In our r²SCAN tests, work functions were 0.2 eV too low on average and up to 0.7 (37 faces of 16 crystals), and five elements' mean surface energies within 21% of measurement; compounds' are untested."}, "notes": ["The surface stress is rough: in our test on one face of a metal, it went from 0.8 to 1.9 N/m with the mesh and the thickness.", "The cut leaves half of one plane on each side, and a face that ends in a whole plane can have very different values.", "The cut breaks 50.4 Cu–Cu (2.50 to 2.64 Å), 10.6 Cu–Ag (2.74 Å) and 2.7 Ag–Ag (2.64 Å) bonds per nm², for the two new faces together.", "The slab is bare and stoichiometric. A learned potential (PET-OMat) chose its cut and starting positions, from which r²SCAN relaxed it. A reconstruction may have been missed, and no other thickness was tried."], "structure": {"cell": {"a": 2.639, "c": 14.022}, "sites": [["Cu", "1a", 0, 0, 0], ["Cu", "2g", 0, 0, 0.238], ["Cu", "2h", 0.5, 0.5, 0.119], ["Cu", "2h", 0.5, 0.5, 0.3568], ["Ag", "1b", 0, 0, 0.5]], "relaxed_in": "r²SCAN", "starting_structure": "a calculated one from the Open Quantum Materials Database", "slab": {"atoms": 64, "thickness_A": 10.4, "surface_cell": {"a": 2.64, "b": 28.54, "gamma": 90.0}}}, "values": {"surface_energy_J_per_m2": 1.62, "work_function_eV": 4.44, "tensile_surface_stress_averaged_over_directions_N_per_m": 1.2, "outer_atoms_move_out_from_slab_middle_A": {"Cu": -0.29}}, "ground_state": {"method": "r²SCAN", "program": "dft", "energy_above_hull_meV_per_atom": 50, "magnetic_order": "none"}, "notes_on_the_results": {"notes": ["Another cut of this face gives 1.63 J/m², as the mean of its two sides."]}, "run_times": {"this_property": ["The learned potential PET-OMat, first guess at the structure, which DFT may not use (8 atoms): 9 s on 4 vCPUs (AMD EPYC).", "The learned potential PET-OMat, screening and relaxations of candidate slabs, 3 runs (at most 112 atoms): from 41 s (1 face) to 2.7 min (15 faces) on 16 vCPUs, summing to 4.4 min.", "r²SCAN relaxation in a fixed cell (8 atoms, 196 k-points, cell with vacuum, 4 steps): 23 s on 4 vCPUs (AMD EPYC).", "r²SCAN relaxation in a fixed cell, 4 runs (cell with vacuum, 4 steps): from 37 s (32 atoms, 42 k-points) to 2.0 min (64 atoms, 28 k-points) on 16 vCPUs (AMD EPYC), summing to 4.3 min.", "r²SCAN single point, 4 runs (8 atoms): from 22 s (441 k-points, cell with vacuum) to 76 s (2,100 k-points) on 4 vCPUs (AMD EPYC), summing to 2.8 min.", "r²SCAN single point, 5 runs: from 49 s (32 atoms, 84 k-points, cell with vacuum) to 2.0 min (64 atoms, 42 k-points, cell with vacuum) on 16 vCPUs, summing to 6.0 min.", "Together these used 4.1 vCPU-hours.", "These runs were for 5 cuts of its faces together."]}}